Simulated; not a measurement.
{"formula": "GaTaO4", "space_group": "P2/c", "property": "lattice thermal conductivity", "of": {"temperature_K": 600}, "method": {"name": "the phonons' Boltzmann equation with three-phonon, four-phonon and isotope scattering, and wave-like tunnelling between branches, on forces from r²SCAN", "program": "The DFT code, phono3py 4.13 and FourPhonon 1.3, with our own scripts for the force constants", "known_error": "In our test of r²SCAN near 300 K on 7 crystals with such strongly damped phonons, it was typically a factor of 1.4 from the measured value, and mostly too low."}, "notes": ["The crystal is taken as perfectly ordered, and any mixing of its elements on one kind of site, as in a solid solution, would usually lower the conductivity, and greatly if their masses differ widely.", "The conductivity is a mean over directions, for the perfect lattice as it is at 0 K, whether or not that survives to this temperature.", "The force constants were fitted to the forces in 118 randomly displaced supercells, with Born charges found by perturbation theory with r²SCAN.", "The strongest bonds set the cubic forces' share, which says little of a loosely held atom.", "The carriers' medians are weighted by the heat that each mode carries, and that of the free path needn't be the product of the other two. These medians follow whichever modes still carry the heat, so more scattering can raise them.", "Branches are counted from the lowest at each wavevector.", "The phonons' mesh has 729 wavevectors, and a listed mode's share of the heat is that of all its equivalent wavevectors together. The modes nearest Γ also stand for the longer waves that the mesh misses, so their shares, and those of the lowest frequencies, depend on the mesh.", "Tunnelling between branches is in the conductivity, and is left out of the shares of the heat and of the medians. Tunnelling isn't calculated again for any figure in grains, with one isotope or without four-phonon scattering.", "The grains' walls are taken to scatter every phonon.", "Wavevectors q are in the reciprocal axes of the conventional cell.", "The values leave out spin–orbit coupling.", "The remaining notes are on the crystal's structure and ground state.", "In a wide-gap oxide of Ti, V, Nb, Ta, Mo or W, the gap in r²SCAN is typically 0 to 15% below the measured edge of absorption, by our tests."], "caution": "Some of these results are doubtful; see the notes after them.", "structure": {"cell": {"a": 4.595, "b": 5.574, "c": 4.966, "beta": 90.53}, "sites": [["Ga", "2e", 0, 0.1617, 0.25], ["Ta", "2f", 0.5, 0.6797, 0.25], ["O", "4g", 0.229, 0.1139, 0.9207], ["O", "4g", 0.2718, 0.386, 0.4194]], "relaxed_in": "r²SCAN", "starting_structure": "a calculated one from the Materials Cloud three-dimensional crystals database, as copied in the data set Massive Atomic Diversity"}, "values": {"conductivity_W_per_m_K": 4.7, "conductivity_by_axis_W_per_m_K": {"a": 5.1, "b": 3.5, "c": 5.7}, "isotopically_pure_conductivity_W_per_m_K": 4.7, "conductivity_in_100_nm_grains_W_per_m_K": 3.8, "lattice_thermal_diffusivity_mm2_per_s": 1.3, "isochoric_heat_capacity_MJ_per_m3_K": 3.58, "heat_carriers": {"median_free_path_nm": 15, "median_speed_km_per_s": 3.0, "median_lifetime_ps": 4.6, "percent_of_heat_capacity_that_carries_half_the_heat": 0.85}, "frequency_below_which_heat_is_carried_cm-1": {"50%": 76, "90%": 319}, "percent_of_heat_by_frequency_cm-1": {"0 to 50": 28, "50 to 100": 36, "100 to 150": 10, "150 to 200": 7, "200 to 250": 4, "250 to 300": 3, "300 to 350": 3, "350 to 400": 2, "400 to 450": 1, "450 to 500": 1, "over 500": 4}, "percent_of_heat_by_branch": {"1": 22, "2": 22, "3": 25, "4": 3, "5": 3, "6": 3, "7 to 36": 23}, "modes_that_carry_the_most_heat": [{"branch": 3, "at": "q = (1/9, 0, 0)", "equivalent_wavevectors": 2, "frequency_cm-1": 51, "speed_km_per_s": 6.1, "lifetime_ps": 25, "percent_of_heat": 4.2}, {"branch": 3, "at": "q = (0, 0, 1/9)", "equivalent_wavevectors": 2, "frequency_cm-1": 50, "speed_km_per_s": 6.5, "lifetime_ps": 18, "percent_of_heat": 3.2}, {"branch": 3, "at": "q = (0, 1/9, 0)", "equivalent_wavevectors": 2, "frequency_cm-1": 42, "speed_km_per_s": 6.2, "lifetime_ps": 20, "percent_of_heat": 2.8}, {"branch": 2, "at": "q = (0, 0, 1/9)", "equivalent_wavevectors": 2, "frequency_cm-1": 29, "speed_km_per_s": 3.8, "lifetime_ps": 36, "percent_of_heat": 2.1}, {"branch": 3, "at": "q = (0, 1/9, 1/9)", "equivalent_wavevectors": 4, "frequency_cm-1": 63, "speed_km_per_s": 5.9, "lifetime_ps": 8.1, "percent_of_heat": 1.9}, {"branch": 2, "at": "q = (0, 1/9, 1/9)", "equivalent_wavevectors": 4, "frequency_cm-1": 37, "speed_km_per_s": 3.6, "lifetime_ps": 20, "percent_of_heat": 1.8}, {"branch": 2, "at": "q = (1/9, 1/9, 0)", "equivalent_wavevectors": 4, "frequency_cm-1": 38, "speed_km_per_s": 3.6, "lifetime_ps": 20, "percent_of_heat": 1.8}, {"branch": 2, "at": "q = (1/9, 0, 0)", "equivalent_wavevectors": 2, "frequency_cm-1": 30, "speed_km_per_s": 3.7, "lifetime_ps": 26, "percent_of_heat": 1.6}], "heat_capacity_weighted_anharmonic_linewidth_percent_of_frequency": 4.3, "cubic_forces_at_classical_thermal_displacements_percent_of_harmonic": 18, "four_phonon_percent_of_heat_carrying_phonons_scattering": 7, "tunnelling_percent_of_conductivity": 16}, "ground_state": {"method": "r²SCAN", "program": "dft", "energy_above_hull_meV_per_atom": 0, "magnetic_order": "none"}, "notes_on_the_results": {"notes": ["The conductivity would be 6% higher without four-phonon scattering, and 1% higher in the relaxation-time approximation.", "Our own correction for the longest sound waves, which phono3py's mesh samples poorly, gives 12% of the conductivity.", "At 600 K its phonons are strongly damped. Heat then also shifts their frequencies, which is left out, and can change the value by a third or more.", "A separate calculation of its harmonic spectrum, by frozen waves, found no imaginary mode at its own wavevectors."]}, "run_times": {"this_property": ["Drawing of randomly displaced supercells: 2 s on 4 vCPUs (Intel Xeon).", "r²SCAN single point, 40 runs: from 11 s (60 atoms, 2×2×2 k-mesh) to 41 s (60 atoms, 12 k-points) on 16 vCPUs, summing to 13 min.", "r²SCAN single point, 82 runs: from 6 s (36 atoms, 2×2×2 k-mesh) to 54 s (60 atoms, 6 k-points) on 4 vCPUs, summing to 26 min.", "r²SCAN DFPT permittivity and Born charges with their ground state (12 atoms, 72 k-points, 288-point k-mesh for the field's response in a reduced basis): 48 s on 16 vCPUs (AMD EPYC).", "phono3py and FourPhonon, phonon Boltzmann transport with three-phonon scattering and randomly sampled four-phonon processes, after a fit of force constants to given forces (12 atoms, 729 three-phonon q-points): 8.2 min on 16 vCPUs (AMD EPYC).", "Together these used 7.6 vCPU-hours."]}}